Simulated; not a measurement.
{"formula": "Ga2CrTe4", "space_group": "P-3m1", "property": "band gap", "method": {"name": "HSE06, without phonons or spin–orbit coupling", "program": "dft", "known_error": "In our tests HSE06 left no gap in two magnets that are measured to have one of about 1 eV or more."}, "notes": ["The calculation keeps the crystal's symmetry, so it could miss a gap that needs orbitals or charges to order, or atoms to pair.", "The remaining notes are on the crystal's structure and ground state.", "r²SCAN+rVV10 can give a metal moments that are too large, or that the real one lacks, and can choose the wrong order."], "caution": "The crystal's structure or ground state is in some doubt; see the notes after the results.", "values": {"band_gap_eV": 0.0}, "structure": {"cell": {"a": 4.144, "c": 13.867}, "sites": [["Ga", "2d", "1/3", "2/3", 0.2912], ["Cr", "1a", 0, 0, 0], ["Te", "2d", "1/3", "2/3", 0.1031], ["Te", "2d", "1/3", "2/3", 0.6215]], "relaxed_in": "r²SCAN+rVV10", "starting_structure": "a calculated one, made by putting other elements into a structure from the Materials Project or the Crystallography Open Database and relaxing it with the learned potential PET-OMat"}, "ground_state": {"method": "r²SCAN+rVV10", "program": "dft", "energy_above_hull_meV_per_atom": 43, "band_gap_eV": 0.0, "band_gap_with_spin_orbit_eV": 0.0, "magnetic_order": "ferromagnetic", "kind_of_order_is_decided_in_this_method": false}, "notes_on_the_results": {"notes": ["It isn't counted as a half-metal in HSE06: the minority spin has a gap of 0.98 eV, but the Fermi level lies at or beyond its upper edge.", "The remaining notes are on the crystal's structure and ground state.", "The magnetic order is undecided, since the lowest states are too close to rank with confidence."]}, "run_times": {"this_property": ["HSE06 single point with band energies, 2 runs (7 atoms, 98 k-points, bands at 8 k-points, spin-polarised): 2.1 to 2.6 min each on 16 vCPUs (AMD EPYC).", "PBEsol+U single point, 6 runs (7 atoms, 36 k-points, spin-polarised): 3 to 10 s each on 4 vCPUs, summing to 41 s.", "PBEsol+U search for the lowest filling of the orbitals (7 atoms, 36 k-points, spin-polarised, light settings): 12 s on 4 vCPUs (AMD EPYC 9R45).", "Together these used 80 vCPU-minutes."]}}